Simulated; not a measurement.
{"formula": "MgZnCoF6", "space_group": "P-31c", "property": "lattice thermal conductivity", "of": {"temperature_K": 600}, "method": {"name": "the phonons' Boltzmann equation with three-phonon, four-phonon and isotope scattering but none by spins, and wave-like tunnelling between branches, on forces from r²SCAN+U", "program": "The DFT code, phono3py 4.13 and FourPhonon 1.3, with our own scripts for the force constants", "known_error": "In our tests near 300 K, some in PBEsol, crystals that were too anharmonic for this method or had imaginary modes came out at 0.3 to 4 times the measured value."}, "notes": ["The crystal is taken as perfectly ordered, and any mixing of its elements on one kind of site, as in a solid solution, would usually lower the conductivity, and greatly if their masses differ widely.", "The forces are those of the ferromagnetic state that was calculated, at 0 K. Heat that the spins carry is left out, and so is their scattering of phonons. That scattering would lower the lattice's part, above all where the spins are disordered. In our test at 300 K, MnF₂, MnO and MnTe, and NiO and Fe₂O₃ with a U, came out at 0.7 to 1.4 times their measured conductivities, but Cr₂O₃ at 3.4 times.", "Wavevectors q are in the reciprocal axes of the conventional cell.", "The remaining notes are on the crystal's structure and ground state.", "In our tests on five chlorides and bromides, the gap in r²SCAN with a U was up to 1.5 eV too narrow. We have tested no fluoride, whose gap may be several eV too narrow.", "r²SCAN+U can choose the wrong magnetic order, or give one to a crystal that really has none."], "caution": "Some of these results are doubtful; see the notes after them.", "structure": {"cell": {"a": 5.124, "c": 8.819}, "sites": [["Mg", "2b", 0, 0, 0], ["Zn", "2c", "1/3", "2/3", 0.25], ["Co", "2d", "2/3", "1/3", 0.25], ["F", "12i", -0.0023, 0.3256, 0.6274]], "relaxed_in": "r²SCAN+U (U = 2.3 eV on Co)", "starting_structure": "a calculated one from the Alexandria database"}, "values": {"conductivity_W_per_m_K": null}, "ground_state": {"method": "r²SCAN+U", "program": "dft", "energy_above_hull_meV_per_atom": 34, "magnetic_order": "ferromagnetic", "kind_of_order_is_decided_in_this_method": false}, "notes_on_the_results": {"notes": ["The conductivity isn't settled, since in displacements as large as thermal motion's at 600 K the cubic forces are 30.1% of the harmonic ones, and we trust force constants of the lattice at rest only up to 30%. Its phonons' widths are on average 5.3% of their frequencies. The fitted force constants give no imaginary phonon.", "The solution itself came to 3.38 W/(m K), as a mean over directions. That and the figures below may be far off, and count as no values. In our tests, crystals that were too anharmonic mostly came out at 0.4 to 0.9 times their measured conductivities, but CuI at 4 times. The force constants were fitted to the forces in 78 randomly displaced supercells, with Born charges found by perturbation theory with PBEsol+U, on the crystal as relaxed in that, with a U of 3.32 eV on Co.", "By direction, the solution came to 3.43 W/(m K) in the plane of a and b, and 3.29 along c.", "The heat capacity is 3.56 MJ/(m³ K). In displacements as large as classical thermal motion's, the cubic forces are 30% of the harmonic ones. The strongest bonds set that figure, which says little of a loosely held atom. Over all the modes, most of which carry little heat, the phonons' widths are on average 5.3% of their frequencies. Four-phonon collisions make 12% of the scattering of those that carry the heat.", "Half of the heat is carried by phonons below 73 cm⁻¹, and nine tenths below 235, in a spectrum that reaches 533. Half is carried by free paths of over 9.7 nm, in modes that hold 1.1% of the heat capacity. Half is carried by phonons that are faster than 2.9 km/s, and half by those that live longer than 2.8 ps. These medians follow whichever modes still carry the heat, so more scattering can raise them.", "By frequency, in steps of 50 cm⁻¹ from zero, the shares of the heat are 25, 42, 11, 7, 6, 2 and 3%, with 3% above 350. By branch, counted from the lowest at each wavevector, the first 6 carry 25, 16, 22, 3, 3 and 2%, and the other 48 together 30%.", "These are the 8 modes with the largest shares of the heat on this mesh of 405 wavevectors, each with its number of equivalent wavevectors, its frequency, speed and lifetime, and their joint share: branch 3 at q = (1/9, 0, 0), ×6, 52 cm⁻¹, 6.1 km/s, 8.4 ps, 6.6%; branch 1 at q = (1/9, 0, 1/5), ×12, 30 cm⁻¹, 2.8 km/s, 21 ps, 5.9%; branch 3 at q = (1/9, 0, 1/5), ×12, 70 cm⁻¹, 5.8 km/s, 3.5 ps, 4.3%; branch 1 at q = (1/9, 0, 0), ×6, 26 cm⁻¹, 3.1 km/s, 19 ps, 3.9%; branch 3 at q = (0, 0, 1/5), ×2, 40 cm⁻¹, 5.1 km/s, 19 ps, 3.5%; branch 2 at q = (1/9, 0, 1/5), ×12, 38 cm⁻¹, 3.4 km/s, 6.9 ps, 2.9%; branch 2 at q = (1/9, 0, 0), ×6, 31 cm⁻¹, 3.7 km/s, 8.6 ps, 2.5%; branch 1 at q = (1/9, 0, 2/5), ×12, 49 cm⁻¹, 3.2 km/s, 7.8 ps, 2.3%. The modes nearest Γ also stand for the longer waves that the mesh misses, so their shares, and those of the lowest frequencies, depend on the mesh.", "It would be 11% higher without four-phonon scattering, the same with one isotope of each element, and the same by relaxation times, which treat every collision as resisting the flow. Tunnelling between modes gives 22% of it, or 0.75 W/(m K), which is left out of the shares of the heat above. Our own correction for the longest sound waves, which phono3py's mesh samples poorly, gives 10% of the conductivity. In grains of 100 nm, whose walls scatter every phonon, it is 2.95 W/(m K), or 87% as much. That includes 0.75 W/(m K) of tunnelling, which was calculated again with the walls' scattering added to the modes' widths. Of the heat in those grains, tunnelling aside, half is carried below 85 cm⁻¹ and nine tenths below 265, and the lowest three branches carry 57%. With tunnelling, the conductivity within such a grain is 2.99 W/(m K) along a, 2.99 along b and 2.87 along c. Tunnelling isn't calculated again for the mean values without four-phonon scattering and with one isotope of each element, but is held at 0.75 W/(m K).", "By the fitted force constants, the lowest optical mode at Γ is 88 cm⁻¹, moving the atoms mostly along c, with 47% of its kinetic energy on Zn, 38% on Co and 14% on F; and the lowest mode of the waves that double the cell, at A, is 68 cm⁻¹, moving the atoms mostly perpendicular to c, with 43% of its kinetic energy on F, 27% on Zn and 23% on Co. A mode can be low because its atoms are heavy, so these shares needn't show which atom is held most loosely.", "At 600 K its phonons are strongly damped. Heat then also shifts their frequencies, which is left out, and can change the value by a third or more.", "A separate calculation of its harmonic spectrum, by frozen waves, found no imaginary mode at its own wavevectors.", "The remaining notes are on the crystal's structure and ground state.", "The magnetic order is undecided, since the lowest states are too close to rank with confidence."]}, "run_times": {"this_property": ["Drawing of randomly displaced supercells: 2 s on 4 vCPUs (AMD EPYC).", "r²SCAN+U single point, 82 runs (spin-polarised): from 14 s (54 atoms, 6 k-points) to 73 s (90 atoms, 2×2×2 k-mesh) on 16 vCPUs (AMD EPYC), summing to 48 min.", "PBEsol+U single point, 5 runs (18 atoms, spin-polarised): from 8 s (48 k-points) to 29 s (320 k-points) on 4 vCPUs (AMD EPYC), summing to 63 s.", "PBEsol+U search for the lowest filling of the orbitals, 2 runs (18 atoms, 18 k-points, spin-polarised, light settings): 7 to 55 s each on 4 vCPUs (AMD EPYC).", "PBEsol+U relaxation (18 atoms, 48 k-points, spin-polarised, 5 steps): 16 s on 4 vCPUs (AMD EPYC).", "PBEsol+U single point with band energies, 2 runs (18 atoms, 320 k-points, spin-polarised): 12 s (bands at 9 k-points) and 15 s (bands at 51 k-points) on 16 vCPUs (AMD EPYC).", "PBEsol+U DFPT permittivity and Born charges with their ground state (18 atoms, 48 k-points, further k-points of its own for the field's response, spin-polarised): 51 s on 16 vCPUs (AMD EPYC).", "phono3py and FourPhonon, phonon Boltzmann transport with three-phonon scattering and randomly sampled four-phonon processes, after a fit of force constants to given forces (18 atoms, 405 three-phonon q-points): 4.1 min on 16 vCPUs (AMD EPYC).", "Together these used 14 vCPU-hours."]}}